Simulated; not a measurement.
{"formula": "NaCrSnSe4", "space_group": "Pm", "property": "Mössbauer parameters", "of": {"nucleus": "119Sn"}, "method": {"name": "r²SCAN+rVV10", "program": "dft", "known_error": "In our tests its isomer shifts missed 27 measured ones by 0.12 mm/s on average, and its splittings were typically a quarter off, and too large for tin(II)."}, "notes": ["The parameters are for atoms at rest. Velocities are for the γ ray of 23.87 keV. The splitting has the sign of eQVzz, for the excited level's tabulated quadrupole moment Q of −132 mb (Stone, IAEA, INDC(NDS)-0833, 2021).", "The hyperfine field rests on the calculated magnetic order, leaves out its orbital and dipolar parts, and isn't given as a value. At Sb in Pd₂MnSb it was 15% too large (Phys. Rev. C 13, OSTI 7362589).", "The isomer shift is against CaSnO₃ or SnO₂, from the density at the nucleus by a straight line that is fitted to the measured shifts of 27 sites. How well it ranks similar crystals hasn't been tested.", "Spin–orbit coupling is left out, which can move the gradients at and beside Sn. In our tests it moved some heavy elements' by next to nothing, and Bi's in Bi₂Se₃ by over half.", "The gradients are those of the magnetic state, whose order, uneven filling of the orbitals or slight distortion can give a site a gradient or an asymmetry that the structure's symmetry forbids.", "The remaining notes are on the crystal's structure and ground state.", "Without a U, the gap in r²SCAN+rVV10 of a compound with moments on an open d shell can be several times too narrow.", "r²SCAN+rVV10 can choose the wrong magnetic order, or give one to a crystal that really has none."], "structure": {"cell": {"a": 6.49, "b": 3.783, "c": 7.525, "beta": 109.3}, "sites": [["Na", "1a", 0, 0, 0], ["Cr", "1a", 0.1416, 0, 0.5118], ["Sn", "1b", 0.6443, 0.5, 0.5034], ["Se", "1a", 0.5442, 0, 0.7172], ["Se", "1a", 0.7451, 0, 0.2921], ["Se", "1b", 0.0679, 0.5, 0.7137], ["Se", "1b", 0.2156, 0.5, 0.3094]], "relaxed_in": "r²SCAN+rVV10", "starting_structure": "a calculated one, made by putting other elements into a structure from the Materials Project or the Crystallography Open Database and relaxing it with the learned potential PET-OMat"}, "values": {"sites": {"Sn": {"isomer_shift_mm_per_s": 1.42, "quadrupole_splitting_mm_per_s": -0.03, "Vzz_1e21_V_per_m2": 0.34, "asymmetry": 0.27, "Vzz_axis": "towards a neighbouring Se", "contact_hyperfine_field_T": null}}}, "ground_state": {"method": "r²SCAN+rVV10", "program": "dft", "energy_above_hull_meV_per_atom": 8, "magnetic_order": "antiferromagnetic"}, "notes_on_the_results": {"notes": ["At Sn the calculation gives a contact hyperfine field of size 2.3 T.", "By Löwdin's projections, Sn's valence shell holds 1.26 s and 2.07 p electrons, of which the p orbital along the axis of Vzz holds 0.69 electrons, and the two across it 0.69 each on average. These counts move charge from anions to cations, so they compare only between sites with like neighbours, and to about 0.03 electron. In our tests an imbalance of under 0.2 electron followed the gradient poorly. In a few test crystals an s electron was worth about +3.6 mm/s of shift, and a p electron −0.4."]}, "run_times": {"this_property": ["r²SCAN+rVV10 single point with electric field gradients (14 atoms, 264 k-points, spin-polarised): 1.7 min on 16 vCPUs (Intel Xeon).", "r²SCAN+rVV10 single point (14 atoms, 264 k-points, spin-polarised): 2.9 min on 16 vCPUs (Intel Xeon).", "Together these used 74 vCPU-minutes."]}}